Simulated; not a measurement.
{"material": "amorphous Al₅₇Y₂₃Si₂₀ oxynitride with 10% N", "family": "silicate glasses and oxynitrides", "design": {"base": "Al", "second": "Y", "second_percent": 23, "third": "Si", "third_percent": 20, "fourth": null, "fourth_percent": 0, "nitrogen": 10}, "nominal_atomic_percent": {"Al": 22.58, "N": 6.04, "O": 54.34, "Si": 7.92, "Y": 9.11}, "method": "The learned potential PET-MAD-S 1.6 cooled 6 melts of about 101 atoms (starting temperature 3300 to 4000 K) at 73 to 87 K/ps, with its pressure corrected to DFT's, to 45% of their starting temperature, and then to 300 K in a few ps. r²SCAN+rVV10 then relaxed each glass's atoms and volume at 0 K. Springs kept the hot anions from pairing. So fast a quench leaves more disorder than a real glass has, and the composition may really crystallise or unmix. VASP then calculated the cells in r²SCAN+rVV10 at one k-point, without spin. A cell counts as relaxed if no force is over 0.15 eV/Å. A learned potential proposes how the ions follow a strain or a field, and directions in which it slides are pinned. That can leave one cell's modulus a fifth too high. The moduli are Voigt's averages, an upper bound. Neighbours are counted within 1.32 times the cation's usual distance to its three nearest anions, and their means are over the cations. The mean bond length averages each kind of bond's median. The formation energy is from the elements' crystals and molecules, whose runs had their own cutoff and k-meshes, with no correction. The electrons' responses are plain r²SCAN's. The spectrum is of independent electrons on a finer mesh, with the empty bands raised by HSE06's shift. Tauc's line is fitted where α is 30,000 to 200,000 per cm, and no gap is given where it ends well below the cells' lowest transitions. The index is at 633 nm, from ε∞ in a finite field, with that spectrum's dispersion.", "check_against_measurements": {"summary": "Against measurements on dense films and bulk glasses of oxides and oxynitrides, this method's mean error, and its root-mean-square error in a change, were: density 1% low and 5% (45 cases); Young's modulus 18% low and 21% (29 cases); index 1% high and 3% (34 cases); dielectric constant κ 3% low and 37% (76 cases); Tauc gap 13% low and 23% (31 cases, and 1 with no value). Over amorphous materials of all sorts, they were 1% high and 2% for 50 bond lengths, and 1% high and 13% for 53 coordination numbers. No formation energy or thermal conductivity was compared.", "properties": {"density": {"bar": "met", "least_change_taken_as_resolved": "12%"}, "Young's modulus": {"bar": "missed, with an error in a change of 21% (23% among films), against a bar of 11% and 64% for predicting no change", "least_change_taken_as_resolved": "26%"}, "refractive index": {"bar": "missed, with an error in a change of 4.1% among films, against a bar of 3.5% and 19% for predicting no change", "least_change_taken_as_resolved": "7%"}, "dielectric constant κ": {"bar": "missed, with an error in a change of 37% (45% among films), against a bar of 15% and 90% for predicting no change", "least_change_taken_as_resolved": "45%"}, "Tauc gap": {"bar": "missed, with an error in a change of 23%, against a bar of 9% and 39% for predicting no change", "least_change_taken_as_resolved": "26%"}, "mean bond length": {"bar": "missed, with an error in a change of 2.7% among films, against a bar of 2% and 22% for predicting no change", "least_change_taken_as_resolved": "4%"}, "mean coordination number": {"bar": "missed, with an error in a change of 13% (15% among films), against a bar of 10% and 69% for predicting no change", "least_change_taken_as_resolved": "17%"}}}, "density_g_per_cm3": {"mean": 3.565, "standard_error": 0.048, "cells": 6}, "youngs_modulus_gpa": {"mean": 126.547, "standard_error": 8.414, "cells": 6}, "refractive_index": {"mean": 1.766, "standard_error": 0.013, "cells": 4}, "static_dielectric_constant": {"mean": 9.914, "standard_error": 0.439, "cells": 4}, "tauc_gap_ev": {"mean": 5.361, "standard_error": 0.088, "cells": 4}, "mean_coordination": {"mean": 4.775, "standard_error": 0.067, "cells": 6}, "mean_bond_length_angstrom": {"mean": 1.945, "standard_error": 0.008, "cells": 6}, "formation_energy_ev_per_atom": {"mean": -3.118, "standard_error": 0.007, "cells": 6}, "reuss_lower_bound_on_youngs_modulus_gpa": 113.172, "neighbours": {"Al": {"N": {"number": 0.555, "median_distance_angstrom": 1.861}, "O": {"number": 3.745, "median_distance_angstrom": 1.79}}, "N": {"Al": {"number": 2.111, "median_distance_angstrom": 1.861}, "Si": {"number": 0.75, "median_distance_angstrom": 1.706}, "Y": {"number": 0.889, "median_distance_angstrom": 2.395}}, "O": {"Al": {"number": 1.555, "median_distance_angstrom": 1.79}, "Si": {"number": 0.503, "median_distance_angstrom": 1.636}, "Y": {"number": 1.006, "median_distance_angstrom": 2.333}}, "Si": {"N": {"number": 0.562, "median_distance_angstrom": 1.706}, "O": {"number": 3.458, "median_distance_angstrom": 1.636}}, "Y": {"N": {"number": 0.582, "median_distance_angstrom": 2.395}, "O": {"number": 6.036, "median_distance_angstrom": 2.333}}}, "spectrum": {"note": "Near and below the gap it includes the defect states that so fast a quench leaves.", "photon_energy_ev": [4.4, 4.9, 5.4, 5.9, 6.4, 6.9, 7.4, 7.9, 8.4], "epsilon_2": [0.001, 0.017, 0.059, 0.142, 0.336, 0.724, 1.095, 1.661, 2.203]}, "notes_on_the_results": {"remarks": ["HSE06's highest filled and lowest empty levels at Γ, which may be a defect's, lie 4.80, 4.48, 4.04, 4.54 eV apart in the cells. It puts the six levels on each side of the gap 1.06 eV further apart, on average, than r²SCAN does.", "Tauc's line is fitted to the cells' mean r²SCAN spectrum of independent electrons, raised by that much, where α is 30,000 to 200,000 cm⁻¹. α first reaches 10,000 cm⁻¹ at 5.60 eV and 100,000 cm⁻¹ at 6.80 eV.", "The cells' own indices are 1.747, 1.745, 1.768, 1.803, and those cells' mean density is 3.558 g/cm³."]}, "run_times": ["melt and quench on the learned potential PET-MAD-S 1.6 (with VASP's single points, to correct its pressure), 6 runs (101 atoms): 5,974 to 10,337 s each on 4 vCPUs (AMD EPYC).", "r²SCAN+rVV10 relaxation in VASP, 6 runs (101 atoms): 257 to 707 s each on 16 vCPUs (AMD EPYC, Intel Xeon).", "r²SCAN response to a field in VASP, 4 runs (101 atoms): 917 to 1,513 s each on 16 vCPUs (AMD EPYC, Intel Xeon).", "r²SCAN+rVV10 force constants in VASP, 4 runs (101 atoms): 419 to 856 s each on 16 vCPUs (AMD EPYC, Intel Xeon).", "r²SCAN+rVV10 elastic constants in VASP, 6 runs (101 atoms): 829 to 1,593 s each on 16 vCPUs (AMD EPYC, Intel Xeon).", "HSE06 levels in VASP, 4 runs (101 atoms): 147 to 247 s each on 16 vCPUs (AMD EPYC, Intel Xeon).", "r²SCAN optical spectrum in VASP, 4 runs (101 atoms): 618 to 956 s each on 16 vCPUs (AMD EPYC)."]}